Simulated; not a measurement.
{"formula": "MnS5F", "space_group": "P1", "property": "relaxed structure and formation energy", "method": {"name": "r²SCAN+rVV10", "program": "dft", "known_error": "On layered crystals in our tests, it missed measured formation enthalpies by 0.08 eV per atom and volumes by 1.9% on average. Its competing phases and elements may have used any of our builds. Put on one zero, their energies agreed within 0.13 meV per atom in nine of ten, but about one magnetic run in fifty ended in another state."}, "notes": ["The hull is built from a list of measured and predicted phases of these elements, in the same method. Most of those were relaxed by a learned potential and then loosely by DFT, which in a few left the potential's cell as it was.", "In our tests the cohesive energies of 22 transition metals missed by 0.4 eV per atom on average, and a compound carries its elements' errors in proportion.", "The states at the Fermi level are averaged over about 0.1 eV.", "A label such as S1 counts that element's sites, in the structure's order.", "r²SCAN+rVV10 can give a metal moments that are too large, or that the real one lacks, and can choose the wrong order."], "caution": "Some of these results are doubtful; see the notes after them.", "structure": {"cell": {"a": 4.156, "b": 4.78, "c": 8.074, "alpha": 102.12, "beta": 99.29, "gamma": 108.88}, "sites": [["Mn", "1a", 0, 0, 0], ["S", "1a", 0.0452, 0.269, 0.7762], ["S", "1a", 0.2343, 0.7375, 0.4661], ["S", "1a", 0.4198, 0.4878, 0.2956], ["S", "1a", 0.733, 0.5112, 0.7752], ["S", "1a", 0.8823, 0.8275, 0.2986], ["F", "1a", 0.5202, 0.0222, 0.0397]], "relaxed_in": "r²SCAN+rVV10", "before_relaxation": {"source": "a calculated one from the Alexandria database", "space_group": "P1", "cell": {"a": 4.18, "b": 5.369, "c": 8.479, "alpha": 97.83, "beta": 97.44, "gamma": 110.71}, "sites": [["Mn", "1a", 0, 0, 0], ["S", "1a", 0.1524, 0.3932, 0.854], ["S", "1a", 0.2988, 0.8746, 0.4858], ["S", "1a", 0.494, 0.6694, 0.3316], ["S", "1a", 0.7265, 0.5317, 0.8287], ["S", "1a", 0.9635, 0.9758, 0.3302], ["F", "1a", 0.5284, 0.0413, 0.0483]]}}, "values": {"formation_energy_eV_per_atom": -0.568, "energy_above_hull_meV_per_atom": 227, "cohesive_energy_eV_per_atom": 3.39, "band_gap_eV": 0.0, "states_at_fermi_level_per_eV_per_atom": 0.18, "unenhanced_sommerfeld_coefficient_mJ_per_K2_per_mol_of_atoms": 0.43, "density_g_per_cm3": 2.71, "volume_Å3_per_atom": 20.53, "magnetic_order": "antiferromagnetic", "kind_of_order_is_decided_in_this_method": true, "net_moment_μB_per_formula_unit": 0.0, "dimensions_of_bonding": 2, "is_polar": true, "nearest_neighbours_Å": {"S–S": 2.0, "Mn–F": 2.1}, "neighbours": {"Mn": "2 F at 2.10 Å (163° apart) and 4 S (2 at 2.42 to 2.43 and 2 at 2.77 to 2.80 Å) [MnF₂S₄ octahedron, uneven bonds, angles 70 to 102°]", "S1 and S4": "1 S at 2.00 Å and 1 Mn at 2.42 to 2.43 Å (S–S–Mn 111 to 112°)", "S2": "2 S at 2.04 Å (101° apart)", "S3 and S5": "2 S at 2.04 to 2.07 Å (100° apart) and 1 Mn at 2.77 to 2.80 Å", "F": "2 Mn at 2.10 Å (163° apart)"}, "lowest_mixture_of_other_formulas": [{"formula": "S", "share_of_atoms": 0.571}, {"formula": "MnF2", "space_group": "Pbcn", "share_of_atoms": 0.214, "formation_energy_eV_per_atom": -2.91, "structure_is_from": "the Materials Project"}, {"formula": "MnS2", "space_group": "P-3m1", "share_of_atoms": 0.214, "formation_energy_eV_per_atom": -0.8, "structure_is_by_analogy": true}], "energy_above_that_mixture_meV_per_atom": 227}, "notes_on_the_results": {"notes": ["DFT reaches this structure both by itself and after a learned potential has taken the relaxation's first steps. No distortion of lower symmetry was looked for, except any that an order of spins or orbitals brings, so the crystal may be unstable against one.", "The crystal's relaxation moved far from the starting structure.", "The crystal's structure is within 0.1 Å of space group C2.", "Through its 4 S and 2 F, Mn shares corners with 2 Mn (Mn–F–Mn 163°).", "The strongest bonds, judged by their lengths, form layers, and the shortest contact between those is S–S at 3.55 Å.", "The formation energy is relative to antiferromagnetic δ-Mn (lower in r²SCAN+rVV10 than its usual form), orthorhombic S₈ and F₂ molecules.", "The MnF₂ in the mixture lies 3 meV per atom below its usual form, which is in space group P4_2/mnm (COD 9007535).", "Another structure of this formula, one from Alexandria in space group P1, lies 1 meV per atom above the crystal, which counts as a tie, and has nearly the same volume.", "It has no gap, as the valence and conduction bands overlap, by at least 0.38 eV.", "Its bands, in r²SCAN+rVV10, touch or overlap only slightly, and that functional can close a real gap."]}, "run_times": {"relaxation_and_ground_state": ["The learned potential PET-OMat, first guess at the structure, which DFT may not use (7 atoms): 19 s on 4 vCPUs (Intel Xeon).", "r²SCAN+rVV10 single point, 2 runs (7 atoms, spin-polarised): 19 s (72 k-points) and 21 s (64 k-points) on 4 vCPUs (AMD EPYC).", "r²SCAN+rVV10 single point, 15 runs (spin-polarised, light settings): from 10 s (7 atoms, 216 k-points) to 17 s (14 atoms, 108 k-points) on 16 vCPUs (AMD EPYC), summing to 3.4 min.", "r²SCAN+rVV10 relaxation, 8 runs (spin-polarised): from 21 s (7 atoms, 315 k-points, 2 steps) to 99 s (14 atoms, 140 k-points, 11 steps) on 16 vCPUs (AMD EPYC), summing to 8.5 min.", "r²SCAN+rVV10 single point with band energies, 3 runs (14 atoms, 360 k-points, spin-polarised): from 39 s (bands at 29 k-points) to 86 s (bands at 388 k-points) on 16 vCPUs (AMD EPYC), summing to 2.7 min.", "Together these used 4.0 vCPU-hours."]}}